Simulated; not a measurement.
{"formula": "UCuPO", "space_group": "P4/nmm", "property": "a calculation that gave no result", "of": {"calculation": "the Raman spectrum"}, "method": {"name": "the Raman spectrum, for the crystal as relaxed in r²SCAN", "program": "dft"}, "notes": ["The remaining notes are on the crystal's structure and ground state.", "A partly filled 5f shell has several states in r²SCAN, and a calculation can end in one that is up to 0.1 eV per atom above the lowest, with another gap and another ranking of the magnetic orders.", "The ground state's moments on uranium are the spins alone, without the orbital moments that spin–orbit coupling brings. The real moments on uranium, and their order, may be quite different, or they may vanish.", "r²SCAN puts the filled 5f levels of uranium too high and the empty ones too low, so the real gap may be much wider than r²SCAN's.", "With spin–orbit coupling a gap in r²SCAN is usually too narrow, so it needn't be nearer the real one than the gap without.", "r²SCAN can choose the wrong magnetic order, or give one to a crystal that really has none."], "structure": {"origin_choice": 2, "cell": {"a": 3.787, "c": 8.282}, "sites": [["U", "2c", 0.25, 0.25, 0.3355], ["Cu", "2a", 0.75, 0.25, 0], ["P", "2c", 0.25, 0.25, 0.8282], ["O", "2b", 0.75, 0.25, 0.5]], "relaxed_in": "r²SCAN", "starting_structure": "a measured one from the Crystallography Open Database"}, "ground_state": {"method": "r²SCAN", "program": "dft", "energy_above_hull_meV_per_atom": 0, "magnetic_order": "antiferromagnetic"}, "notes_on_the_results": {"notes": ["The electrons, or their response, did not reach self-consistency."]}, "run_times": {"this_calculation": ["r²SCAN finite-difference Γ-point phonons with their ground state, with its SCF unconverged, 2 runs (8 atoms, 294 k-points, spin-polarised): 3.7 to 5.3 min each on 16 vCPUs (AMD EPYC)."]}}